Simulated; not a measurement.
{"formula": "Gd3GaN", "space_group": "Pm-3m", "property": "relaxed structure and formation energy", "method": {"name": "r²SCAN", "program": "dft", "known_error": "On compounds other than oxides and halides in our tests, it missed measured formation enthalpies by 0.06 eV per atom and volumes by 1.6% on average. Its competing phases and elements may have used any of our builds. Put on one zero, their energies agreed within 0.13 meV per atom in nine of ten, but about one magnetic run in fifty ended in another state."}, "notes": ["A learned potential took the relaxation's first steps, and DFT finished it. No distortion of lower symmetry was looked for, except any that an order of spins or orbitals brings, so the crystal may be unstable against one.", "The hull is built from a list of measured and predicted phases of these elements, in the same method. Most of those were relaxed by a learned potential and then loosely by DFT, which in a few left the potential's cell as it was.", "The states at the Fermi level are averaged over about 0.1 eV.", "Our list of phases has no other structure of this formula, so none was compared.", "r²SCAN can choose the wrong magnetic order in a metal."], "caution": "Some of these results are doubtful; see the notes after them.", "values": {"formation_energy_eV_per_atom": -1.014, "energy_above_hull_meV_per_atom": 0, "cohesive_energy_eV_per_atom": 4.95, "band_gap_eV": 0.0, "states_at_fermi_level_per_eV_per_atom": 0.31, "unenhanced_sommerfeld_coefficient_mJ_per_K2_per_mol_of_atoms": 0.73, "density_g_per_cm3": 8.33, "volume_Å3_per_atom": 22.16, "magnetic_order": "ferromagnetic", "kind_of_order_is_decided_in_this_method": false, "net_moment_μB_per_formula_unit": 21.87, "dimensions_of_bonding": 3, "is_polar": false, "nearest_neighbours_Å": {"Gd–N": 2.4, "Gd–Ga": 3.4}, "neighbours": {"Gd": "2 N at 2.40 Å (180° apart), 8 Gd at 3.40 Å and 4 Ga at 3.40 Å", "Ga": "12 Gd at 3.40 Å [cuboctahedron]", "N": "6 Gd at 2.40 Å [NGd₆ octahedron]"}, "lowest_mixture_of_other_formulas": [{"formula": "Gd2Ga", "space_group": "Pnma", "share_of_atoms": 0.6, "formation_energy_eV_per_atom": -0.49, "structure_is_by_analogy": true}, {"formula": "GdN", "space_group": "Fm-3m", "share_of_atoms": 0.4, "formation_energy_eV_per_atom": -1.779, "structure_is_from": "the Materials Project"}], "energy_above_that_mixture_meV_per_atom": -8}, "structure": {"cell": {"a": 4.803}, "sites": [["Gd", "3c", 0, 0.5, 0.5], ["Ga", "1a", 0, 0, 0], ["N", "1b", 0.5, 0.5, 0.5]], "relaxed_in": "r²SCAN", "before_relaxation": {"source": "a calculated one, made by putting other elements into a structure from the Materials Project or the Crystallography Open Database and relaxing it with the learned potential PET-OMat", "space_group": "Pm-3m", "cell": {"a": 4.813}, "sites": [["Gd", "3c", 0, 0.5, 0.5], ["Ga", "1a", 0, 0, 0], ["N", "1b", 0.5, 0.5, 0.5]]}}, "notes_on_the_results": {"notes": ["The formation energy is relative to ferromagnetic hcp Gd, α-Ga and N₂ molecules.", "The relaxed crystal is itself among the listed phases, one built by analogy with a form of Gd₃InN.", "The magnetic order is undecided, since the lowest states are too close to rank with confidence."]}, "run_times": {"relaxation_and_ground_state": ["r²SCAN single point, 12 runs (spin-polarised): from 5 s (5 atoms, 500 k-points, light settings) to 67 s (20 atoms, 256 k-points) on 4 vCPUs, summing to 3.7 min.", "r²SCAN relaxation, 3 runs (spin-polarised, 4 steps): from 14 s (5 atoms, 500 k-points) to 5.3 min (20 atoms, 108 k-points) on 4 vCPUs, summing to 6.1 min.", "r²SCAN single point with band energies (5 atoms, 1,024 k-points, bands at 85 k-points, spin-polarised): 47 s on 4 vCPUs (Intel Xeon Platinum 8124M).", "Together these used 42 vCPU-minutes."]}}